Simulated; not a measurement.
{"film": "amorphous In–Zn oxide (In:Zn = 1:1)", "defect": "an oxygen vacancy", "series": "Oxygen vacancies in amorphous In–Zn oxide (In:Zn = 1:1), from site to site", "method": "Plane-wave PAW DFT in our DFT code, at the one k-point (¼, ¼, ¼) and at the film's own fixed lattice. r²SCAN found the structures, with the middle of a smooth cutoff at 330 eV in the searches and then at 540 eV. HSE06, DD-PBE0 and HISS are single points at those structures, at 510 eV. DD-PBE0 has 1/ε∞ = 0.248 of exact exchange, by the film's calculated ε∞, and HISS is a double range-separated hybrid. An even number of electrons was relaxed without spin, and then tested for a lower magnetic state in r²SCAN, but in the hybrids only at saddles with a narrow gap. \"HSE06, relaxed\" is no single point, but has each structure converged again in HSE06. At each charge DFT relaxed starting structures about the site, and for a full shell that stayed there a learned potential proposed more. The lowest form at the site was taken, which needn't be the lowest in the cell. Where hops were searched, it then settled, step by step, into any lower minimum that it reaches with its electrons kept, either over less than 0.2 eV or, if that minimum is no hop away, by a way no higher than its lowest hop. Values are for the settled form unless they say otherwise. A vacancy lies at that O site of the perfect film which is left over when all O are matched to those by the least movement, so it can move while trapped electrons stay on some of the same metals. An ionised one often settles at another site, and its main level then includes that move. Annealing, which wasn't done, would let an ionised one find lower sites and the glass close up further about it, and so raise its levels. A formation energy has the Fermi level at the conduction edge, counts O from ½O₂ and H from ½H₂ at rest, and has Kumagai and Oba's correction for a charge's images. A level (q/q′) is the Fermi level at which those charges tie. Levels are counted from the same method's conduction edge in the perfect cell, with its atoms at rest, so a negative one is in the gap and a positive one in the band. That edge is at Γ, from a 2×2×2 mesh. Electrons that spread over more than a quarter of the atoms are the band's, and give no value. Atoms' shares and charges, lengths and harmonic wavenumbers are r²SCAN's. A free energy adds the ideal gas and three modes for each atom that comes or goes, and no other change in the film's vibrations or edges. To see whether the glass itself had relaxed, each full shell's form was undone, with any missing O put back in the best of up to 25 holes. A form one hop away wasn't, and may include such a gain. It's the end of one of the lowest few hops, and others may end lower. In, Ga and Zn count as bonded to O within 2.65, 2.35 and 2.5 Å, and to H within 2.45, 2.2 and 2.25. A bond to O is broken or made if it passes that by 0.15 Å on both sides. Coordinates are in Å from the O, the vacant site, the H or the middle of two H.", "film's_making": "The film is modelled by 7 cubic, periodic and stoichiometric cells of 162 atoms, with no surface and no hydrogen of their own. A learned potential cooled each from a melt, at 10 K/ps from 1,900 to 700 K, at no pressure. 5 more of this film's cells were dropped for beginning to crystallise. r²SCAN relaxed the cells to zero pressure, though a cube keeps a shear stress of about 1 GPa, and aged them: it put a vacancy (neutral, and +2) or a proton at each O, or a hydride beside each metal atom, relaxed, undid that and relaxed again, and kept any form that was over 0.04 eV lower with no O–O or metal–metal bond. A wider search can still find lower ones. A sputtered or ALD film isn't made so, and its structure may differ.", "known_errors": "At 34 sites r²SCAN's search was repeated with twice the effort and another seed. Of their 60 forms, 49 kept their energy within 0.05 eV. Seven came out lower, by up to 0.4 eV (about 30% of r²SCAN's gap), and four higher, by up to 0.75. Forms in five compositions were relaxed again in cells eight times as large, in r²SCAN at the lower cutoff and with no new search. Some bare vacancies then gave their electrons to the band, and fell by 0.4 to 1.5 eV (30% of r²SCAN's gap or more), so the small cell can hold forms that a film wouldn't. They were all three neutral ones whose filled level lay within 0.3 eV of the conduction edge, three of 13 from there to 0.7, and seven of nine at +1 within 0.6, but none of 13 deeper forms. With electrons kept at the defect, 39 levels moved by 0.05 eV (root mean square; 4% of that gap), and 81 formation energies by 0.06, but 20 others, in which more than five atoms move over 0.5 Å, by 0.18 (15%). At the same structures, 16 r²SCAN levels differed in VASP by 0.04 eV, and 40 formation energies by 0.07 (root mean squares; 3 and 5% of the gap). From each method's conduction edge, 29 levels lay on average 0.57 eV higher in r²SCAN than in the RPA with G₀W₀'s edge, and 0.40 higher in HSE06 (19 and 14% of G₀W₀'s gap). DD-PBE0's and HISS's differed from the RPA's by 2 and 5% of it (root mean squares), though their gaps are 17% wider. Where the ionised vacancy barely stays at its site, how far it settles depends on the search. ", "lab_check": "We found no measured thermodynamic level or formation energy of this defect in an amorphous film, so those and their trends with composition are unchecked. In crystalline ZnO, each method makes the vacancy deep, with no stable +1 charge, as is observed. Its filled level's depth there was 32% (1.0 eV) less than its absorption peak's energy in HSE06, which misses our bar of 0.8 eV, and 9 to 11% less in DD-PBE0 and HISS. With no bar set, 53 neutral vacancies' filled levels in amorphous InGaZnO₄ were compared with the mean optical depths of states in two sorts of transistor, which were put down to vacancies only by comparison with DFT. On average HSE06's were 17 and 31% too shallow, DD-PBE0's 36 and 13% too deep, and HISS's within 15%. HSE06's gap of amorphous InGaZnO₄ is 21% under measured ones, and DD-PBE0's and HISS's are 8 to 9% over.", "cell": {"atoms": "In36 Zn36 O90", "side_Å": 12.68, "film's_density_g/cm³": 6.32}, "site": "cell 3, site 139 (In3Zn), an O that was chosen at random, apart from its cell's others", "that_O_in_the_perfect_film": {"its_metals_(and_how_many_O_each_has)": "Zn at 1.97 Å (4 O), In at 2.17 Å (6 O), In at 2.17 Å (6 O), In at 2.22 Å (5 O)", "Bader_charge_e": -1.3, "electron's_potential_energy_over_the_mean_at_O_eV": 0.01, "atoms_within_3.5_Å_xyz": "O 0.00 0.00 0.00; Zn -1.63 0.85 0.70; In -0.24 0.90 -1.96; In -0.04 -2.10 -0.54; In 2.22 0.10 0.12; O 1.81 1.48 -1.38; O 0.05 -1.15 -2.51; O -2.23 1.44 -1.19; O 0.07 -2.52 1.54; O 2.18 -1.98 -0.35; O 1.85 2.03 1.39; O -2.80 -0.54 1.42; O -1.33 1.64 2.43; Zn -1.44 -1.60 2.45; Zn 0.52 1.90 2.85; In 1.12 3.30 -0.17"}, "cell's_gap_eV": {"r²SCAN": 0.83, "HSE06": 1.87, "DD-PBE0": 2.53, "HISS": 2.76, "HSE06, relaxed": 1.94}, "calculated_static_permittivity_in_the_correction": 14.6, "charges": [{"charge": "+2", "starting_structures": "27, of which 3 went to another place or bonding", "has_settled_at_another_O_site": {"its_metals_(and_how_many_O_each_has)": "Zn at 1.98 Å (4 O), In at 2.11 Å (6 O), In at 2.30 Å (6 O), Zn at 2.38 Å (5 O), In at 2.57 Å (6 O)", "Bader_charge_e": -1.29, "electron's_potential_energy_over_the_mean_at_O_eV": 0.37}, "from_the_chosen_site_Å": 4.97, "film's_change": {"furthest_move": "O by 3.01 Å", "move_over_0.5_Å": "5 O, 4 Zn and 1 In", "bonds_broken": "2 In–O and 6 Zn–O", "bonds_made": "3 In–O and 7 Zn–O"}, "atoms_within_3.5_Å_xyz": "O 1.38 0.09 0.72; In 1.02 0.80 -1.58; O -0.43 2.01 -0.84; In 0.01 0.78 2.28; Zn -2.05 1.47 0.04; O -0.98 -0.97 2.14; Zn 1.76 -1.74 1.04; In -1.80 -1.98 0.51; O -2.78 -0.27 -0.38; O 0.14 -2.90 0.66; O -0.83 -0.27 -2.91; O -1.99 1.73 2.02; Zn 3.11 0.97 0.98; O 2.82 1.73 -0.88; Zn 0.24 3.42 0.22", "formation_energy_eV": {"r²SCAN": 1.35, "HSE06": 1.32, "DD-PBE0": 1.93, "HISS": 2.19, "HSE06, relaxed": 1.42}, "of_which_the_images'_correction_in_r²SCAN_eV": 0.29, "formation_energy_at_the_chosen_site,_before_it_settles_eV": {"r²SCAN": 2.82, "HSE06": 2.89, "DD-PBE0": 3.5, "HISS": 3.91, "HSE06, relaxed": 2.95}}, {"charge": "+1", "starting_structures": "4, of which 4 gave electrons to the conduction band", "no_form": "r²SCAN found none here, and the hybrids weren't tried."}, {"charge": "0", "starting_structures": "35, of which 13 gave electrons to the conduction band", "no_form": "Its lowest form was no true minimum, and gives its electrons to the conduction band."}], "level_(+2/0)_from_the_conduction_edge_eV": "None is given: in r²SCAN the lowest form that held further electrons lost them when relaxed further, so there it's probably a shallow donor.", "note_on_the_runs": "A run of rough relaxations has up to four, with the time of all and the steps of the longest.", "run_times": ["rough r²SCAN relaxations of a search, in our DFT code, 29 runs (161 to 162 atoms): 57 to 402 s each on 8 vCPUs (AMD EPYC, Intel Xeon).", "relaxations with a learned potential, and not DFT, 2 runs (161 atoms): 5 to 6 s each on one shared H100.", "r²SCAN relaxation and single point, in our DFT code, 5 runs (161 to 162 atoms): 141 to 272 s each on 8 vCPUs (AMD EPYC).", "single points in HSE06, DD-PBE0, HISS, with the search for lower states, in our DFT code, 4 runs (161 to 162 atoms): 34 to 51 s each on one H200.", "HSE06 relaxation and single point, in our DFT code, 4 runs (161 to 162 atoms): 18 to 25 s each on one H200.", "rough r²SCAN relaxations of a search, in our DFT code (161 atoms): 299 s on 4 vCPUs (AMD EPYC).", "the molecule O₂ in each method, in our DFT code (2 atoms): 44 s on one H200.", "r²SCAN force constants by finite differences, in our DFT code (162 atoms): 219 s on 8 vCPUs (AMD EPYC).", "single points in r²SCAN, HSE06, DD-PBE0, HISS, with the search for lower states, in our DFT code (162 atoms): 109 s on one H200.", "single points in HSE06, with the search for lower states, in our DFT code (162 atoms): 41 s on one H200."]}